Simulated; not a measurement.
{"formula": "Sm2O2Se", "space_group": "P-3m1", "property": "large polarons", "method": {"name": "r²SCAN, by Fröhlich's model and Feynman's solution of it, from the band masses, the Born charges and the vibrations at Γ", "program": "our DFT code", "known_error": "In our tests on six simple semiconductors and halides, the electrons' coupling lay within 20% of the value that follows from measurements in five (listed by Devreese, arXiv:cond-mat/0004497) and was half of it in CuCl (whose measured phonon we took from memory), and holes, edges of d or f bands and compounds of Pb, Bi or Po weren't tested; none of those tests used our PAW files with 4f in the core."}, "notes": ["Spin–orbit coupling is left out. Where an edge is made of the levels of Se, other than s levels, it can change that carrier's mass severalfold, and the other values change with the mass.", "With 4f held in the core, the band edges are those of the other electrons, and the real crystal may have a 4f level between them.", "Masses are in electron masses, at the polar phonons' energy from each band edge, and α is the Fröhlich coupling. The model leaves out short-range forces, which can trap a carrier whatever its α.", "The remaining notes are on the crystal's structure and ground state.", "Sm is calculated as trivalent, with its 4f electrons held in the core, so their moment and levels are left out. Its PAW file is pslibrary's, regenerated with an added f projector that was set by agreement with VASP.", "Sm's empty 4f level may really lie below the conduction band, and narrow the gap.", "The gap in r²SCAN is usually too narrow, unless a real 4f level lies inside it."], "caution": "The crystal's structure or ground state is in some doubt; see the notes after the results.", "values": {"electron_frohlich_coupling": 1.57, "electron_polaron_binding_meV": 80, "electron_polaron_mass_m_e": 0.82, "hole_frohlich_coupling": 1.95, "hole_polaron_binding_meV": 100, "hole_polaron_mass_m_e": 1.3, "mean_longitudinal_polar_phonon_meV": 50}, "structure": {"cell": {"a": 3.935, "c": 6.943}, "sites": [["Sm", "2d", "1/3", "2/3", 0.2895], ["O", "2d", "1/3", "2/3", 0.6254], ["Se", "1a", 0, 0, 0]], "relaxed_in": "r²SCAN", "starting_structure": "a measured one from the Crystallography Open Database"}, "ground_state": {"method": "r²SCAN", "program": "our DFT code", "energy_above_hull_meV_per_atom": 0, "magnetic_order_without_4f_moments": "none"}, "notes_on_the_results": {"notes": ["ε∞ is 5.19 and ε₀ is 13.5, and 1/ε∞ − 1/ε₀, as a mean over directions, is 0.119. The longitudinal polar modes that screen most lie between 23 and 66 meV.", "Electrons, at K: the conductivity mass is 0.61, and α uses ⟨√m⟩² = 0.61. Summed over the polar modes, α is 1.57, and with a mean phonon of 50 meV the length √(ħ/2mω) is 11.2 Å. The polaron is bound by 80.0 meV, and its mass is 0.82.", "Holes, at A: the conductivity mass is 0.84, and α uses ⟨√m⟩² = 0.95, over 2 bands. Summed over the polar modes, α is 1.95, and with a mean phonon of 50 meV the length √(ħ/2mω) is 9.0 Å. The polaron is bound by 100 meV, and its mass is 1.3. With the band's anisotropy, the coupling is taken to add to the polaron's mass as α = 2.18 would in a round band. The bands' mixing, which is left out, would make the polaron heavier. By direction and band, the masses run from about 0.37 to 5.8 or more, so one mass stands for them only roughly.", "The remaining notes are on the crystal's structure and ground state.", "Learned potentials relaxed some other structures of this formula and put them higher, and DFT didn't calculate them, so one may still be lower."]}, "run_times": {"this_property": ["Our DFT code, r²SCAN DFPT Γ-point phonons, permittivity and Born charges with their ground state (5 atoms, 144 k-points, 144-point k-mesh for the field's response in a reduced basis, 400-point k-mesh for the sum of the electric susceptibility): 2.7 min on 4 vCPUs (AMD EPYC).", "Our DFT code, r²SCAN single point with band energies, 2 runs (5 atoms, 144 k-points): 7 s (bands at 70 k-points) and 11 s (bands at 56 k-points) on 4 vCPUs (AMD EPYC).", "Together these used 12 vCPU-minutes."]}}